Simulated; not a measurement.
{"subject": "GaAlAs₂ with Cd on 12.5% of the Ga sites (1.4×10²¹ cm⁻³)", "series": ["Dopants on 12.5% of the Ga sites of GaAlAs₂ (1.4×10²¹ cm⁻³)", "Cd on Ga in GaAlAs₂"], "host": {"name": "GaAlAs₂", "space_group": "P-4m2", "conventional_vectors_ang": {"a": [0.0, -4.014, 0.0], "b": [4.014, 0.0, 0.0], "c": [0.0, 0.0, 5.669]}, "about": "Its lattice was relaxed beforehand in our DFT code, with r²SCAN. It's an ordered model of an alloy whose real crystals are usually disordered.", "conduction_edge_at": "R", "valence_edge_at": "Γ"}, "cell": {"about": "One neutral dopant in a periodic cell with the undoped lattice, so the dopants form an ordered array, all of them substitutional, with no pairs, clusters or compensating defects. It doesn't show whether so much can be dissolved, or how much of it would be active in a real sample. In particular, one neutral dopant can't form a negative DX centre by taking another's electron.", "formula": "Ga7Al8As16Cd", "nearest_dopants_apart_ang": 9.8, "vectors_ang": [[0.0, 8.028, 5.669], [8.028, 0.0, -5.669], [-8.028, 0.0, -5.669]]}, "structure": {"method": "r²SCAN in VASP 6.6.1 (our patched build), on a k-mesh of 3×3×3, through Γ, with our own optimiser. PBEsol first relaxed 6 starts with no symmetry in a cell of 64 atoms: the dopant on its site, with its neighbours moved out or in, with a bond broken in either of two ways, and shaken. r²SCAN then relaxed the lowest few there, each with the symmetry that it nearly had, and the best once more with no symmetry and a bond stretched. The lowest, and up to three others that might be lower at this concentration, were then relaxed in this cell. A form with less symmetry is taken only if it's lower by about 0.03 eV. In r²SCAN, a dopant whose valence differs from the replaced atom's began with a moment, and unless one is given lost it, or was lower without it. A hybrid's own relaxation, which wasn't run, might trap a carrier that this leaves free.", "site": "Ga site, beside 4 As", "point_group": "-42m", "keeps_the_site's_symmetry": true, "dopant's_move_ang": 0.0, "bonds_ang": ["As 2.588", "As 2.588", "As 2.588", "As 2.588"], "the_replaced_atom's_bonds_ang": ["As 2.460", "As 2.460", "As 2.460", "As 2.460"], "atoms_near_the_dopant_ang": ["Cd 0.000 0.000 0.000", "As 0.000 2.113 1.495", "As -2.113 0.000 -1.495", "As 2.113 0.000 -1.495", "As 0.000 -2.113 1.495", "Al 2.006 2.030 2.849", "Al -2.030 2.006 -2.849", "Al 2.030 2.006 -2.849", "Al -2.006 2.030 2.849", "Al -2.030 -2.006 -2.849", "Al 2.030 -2.006 -2.849", "Al -2.006 -2.030 2.849", "Al 2.006 -2.030 2.849", "Ga 4.038 0.000 -0.018", "Ga -4.038 0.000 -0.018", "Ga 0.000 4.038 0.018", "Ga 0.000 -4.038 0.018"]}, "lattice_strain": {"method": "r²SCAN in VASP 6.6.1 (our patched build): the doped cell's stress, less the undoped cell's and corrected for the plane waves' cutoff and the forces left on its atoms, over the host's stiffness. This is the strain that would free the cell, to first order, averaged over the dopant's orientations. It includes the free carriers' own effect. The bands below are at the undoped lattice, and the gap's further change is the undoped host's under this strain, in r²SCAN.", "known_error": "Against measured lattices, for 17 dopants in Si, Ge, diamond, GaAs, GaSb and two oxides, the median error in the strain over the dopants' density was 0.25 Å³, or 9%, with every sign right, which passed our check. In those oxides, Nb's in SrTiO₃ was 1% too large, and Sn's in In₂O₃ 37% too small. It has no layered host.", "mean_linear_strain_percent": 0.412, "by_axis_percent": {"across c": 0.421, "along c": 0.396}, "linear_strain_over_the_dopants'_density_ang3": 3.01, "gap's_further_change_eV": -0.04}, "bands": {"method": "Each method is a self-consistent run in VASP 6.6.1 (our patched build) on the structure above, with a Gaussian smearing of 0.08 eV and no spin–orbit coupling. Our own script unfolds its orbitals by projecting them on the host's Bloch states. A doped cell's band edge is where most of the weight of the host's edge state has gone, so the dopant's own states may lie in the gap beyond it. Where the dopant splits degenerate states, an edge or valley is the mean of those that fold onto one k-point of the cell. Changes are from the same cell with no dopant, and an edge's own shift is against the mean potential at the cores of the host's atoms beyond the dopant's neighbours. A share on an atom is that of the weight within all the atoms' spheres. Carriers count as free where over half of their orbital (or 35%, if that gives a whole number of them) lies on the host's few states nearest the edge, or nearly all on its nearest dozen, and the edge itself holds some. Two filled orbitals that share one such state evenly count as one. The plane waves reach 430 eV, with the PAW files Al_GW, As_GW, Cd_GW and Ga_d_GW. The undoped host's Fermi surface for that many carriers comes from fine k-meshes of its primitive cell, in the same method, at 0 K, and gives the rigid bands' values. The unfolded band's shift and slope at 4 pairs of k-points then give the values with the dopant, and those with the same carriers in a uniform background in its place. Those points lie away from the array's Bragg planes, on HSE06's surface for the nearest of 0.5, 1, 2 or 3 carriers in the cell. An ordered array also slows an orbital just by mixing in the host's states that it folds nearby, as a random alloy wouldn't. So the slope is divided by that which the same mixture of up to 14 of the nearest would have in the rigid bands. The Fermi level and the edges keep the array's repulsion between those states, except among nearly level ones, whose mean is taken. The optical mass is ne²/ε₀ωp², with ωp unscreened, so a measured plasma edge lies lower by about √ε∞. It has no enhancement by phonons. None of these functionals has the carriers' dynamical screening, which narrows a real doped crystal's gap, and only the hybrid has part of their exchange. The absorption edge is the lowest vertical transition that the carriers don't block, whether or not it's allowed, with no excitons or band tails. The band that holds no carriers is taken to shift as its edge does. The array folds host states near the valence edge onto each other, and the dopant's self-consistent potential mixes them. The scattering potential is the root-mean-square matrix element between those that first become nearly level, about 0.23 eV from the edge and 0.78 Å⁻¹ apart, times the cell's volume. Where a second band is nearly level at the same wavevector, the mean includes the element with it too, which may be zero by symmetry. In the Born approximation the rate of scattering between them goes as its square. It isn't a mobility, and says nothing of scattering between other states. It's left out where the dopant mixes them strongly with further levels.", "known_error": "The masses missed our check against measured plasma energies: for 10 pairs of host and dopant, HSE06's median error was 32%, and the meta-GGAs' 19 to 34%. In HSE06, Mo in In₂O₃ got no mass, and counts as a miss. P in Ge was within 1%, Sn in In₂O₃ about 10% too light, C in GaAs 45% too heavy, and Nb in SrTiO₃ 65% too light. Two labs' masses for Al in ZnO themselves differ by a factor of 1.8. The rise of the absorption edge, or of the Fermi level over the valence edge, missed our check: for 10 donors in oxides and GaN, HSE06's was always above the measured one, by a median of 0.24 eV, or 82%, and the meta-GGAs' by 0.23 to 0.29 eV. It had the right order in 39 of the 41 pairs of one lab's samples that differ by over 0.05 eV. The gap's narrowing by carriers missed our check: for Si in β-Ga₂O₃ and Zn in GaAs, HSE06 gave only about 12% of that inferred from measurements, and the meta-GGAs about 5%. In our tests on F in ZnO and Al in Si, a cutoff of 620 eV with finer grids moved the meta-GGAs' change of gap, Fermi level and mass by at most 1%. For Al in 54 atoms of Si, a finer k-mesh moved HSE06's by 3%, 1% and under 1%. The array's shape matters. For 147 dopants in two shapes of cell, scaled to one concentration, r²SCAN's change of gap differed by a median of 0.012 eV (28% of it), and for one in ten by over 0.04 eV, or more than its own size. Between two shapes of cell, for 120 donors and acceptors in r²SCAN, the dopant's effect on the Fermi level differed by a median of 0.006 eV (2% of its depth), and for one in ten by over 0.04 eV (9%). Its effect on the mass differed by under 4% of the mass for nine in ten.", "HSE06, a screened hybrid": {"k_mesh": "2×2×2, shifted off Γ", "spin": "It was run without spin.", "outcome": "Each dopant gives 1 free hole to the host's valence band, or 1.4×10²¹ cm⁻³.", "undoped_gap_eV": 1.824, "gap_change_eV": 0.01, "conduction_edge": {"shift_eV": 0.187, "weight_kept_percent": 91, "on_the_dopant_percent": 2.8, "split_between": [{"shift_eV": 0.054, "weight_percent": 49}, {"shift_eV": 0.347, "weight_percent": 41}]}, "valence_edge": {"shift_eV": 0.177, "weight_kept_percent": 91, "on_the_dopant_percent": 4.7, "split_between": [{"shift_eV": -0.697, "weight_percent": 8}, {"shift_eV": 0.177, "weight_percent": 91}]}, "next_valleys": [{"band": "conduction", "at": "Γ", "from_the_edge_when_undoped_eV": 0.049, "change_eV": 0.012}, {"band": "conduction", "at": "0.94 of the way from Γ to M", "from_the_edge_when_undoped_eV": 0.254, "change_eV": -0.076}], "free_holes": {"with_the_dopant": {"fermi_level_below_the_valence_edge_eV": 0.253, "fermi_level_below_the_conduction_edge_eV": 2.087, "optical_mass_in_electron_masses": 0.514, "unscreened_plasma_energy_eV": 1.92}, "undoped_in_a_uniform_background": {"gap_change_eV": -0.009, "fermi_level_below_the_valence_edge_eV": 0.297, "absorption_edge's_rise_eV": 0.36, "optical_mass_in_electron_masses": 0.491, "unscreened_plasma_energy_eV": 1.96}, "undoped_with_rigid_bands": {"fermi_level_below_the_valence_edge_eV": 0.292, "absorption_edge's_rise_eV": 0.373, "optical_mass_in_electron_masses": 0.491, "optical_mass_by_axis": {"across c": 0.491, "along c": 0.49}, "unscreened_plasma_energy_eV": 1.96, "states_at_the_fermi_level_per_eV_cm3": 7.4e+21}}, "band_at_the_fermi_surface": {"slope_over_the_undoped_band's": 0.95, "at_each_pair_of_k_points": [0.94, 0.97, 0.94, 0.96], "with_only_the_seven_nearest_put_down_to_the_array": 0.94, "with_the_array's_own_slowing": 0.86, "weight_kept_percent": 73, "on_the_dopant_percent": 6.2, "mostly_in_its_shell": "p", "on_the_replaced_atom_when_undoped_percent": 1.9}, "scattering_potential_for_holes_eV_ang3": 94.0, "notes": ["It's given no absorption edge with the dopant, since the conduction band wasn't followed at that transition's k-point."]}, "r²SCAN, a meta-GGA": {"k_mesh": "6×6×6, shifted off Γ", "spin": "It was started with a moment, and lost it.", "outcome": "Each dopant gives 1 free hole to the host's valence band, or 1.4×10²¹ cm⁻³.", "undoped_gap_eV": 1.448, "gap_change_eV": 0.028, "conduction_edge": {"shift_eV": 0.2, "weight_kept_percent": 90, "on_the_dopant_percent": 2.7, "split_between": [{"shift_eV": 0.068, "weight_percent": 49}, {"shift_eV": 0.358, "weight_percent": 41}]}, "valence_edge": {"shift_eV": 0.172, "weight_kept_percent": 89, "on_the_dopant_percent": 5.1, "split_between": [{"shift_eV": -0.646, "weight_percent": 9}, {"shift_eV": 0.172, "weight_percent": 89}]}, "next_valleys": [{"band": "conduction", "at": "Γ", "from_the_edge_when_undoped_eV": 0.074, "change_eV": 0.017}, {"band": "conduction", "at": "0.94 of the way from Γ to M", "from_the_edge_when_undoped_eV": 0.303, "change_eV": -0.072}], "free_holes": {"with_the_dopant": {"fermi_level_below_the_valence_edge_eV": 0.244, "fermi_level_below_the_conduction_edge_eV": 1.72, "optical_mass_in_electron_masses": 0.54, "unscreened_plasma_energy_eV": 1.87}, "undoped_in_a_uniform_background": {"gap_change_eV": 0.026, "fermi_level_below_the_valence_edge_eV": 0.285, "absorption_edge's_rise_eV": 0.4, "optical_mass_in_electron_masses": 0.511, "unscreened_plasma_energy_eV": 1.92}, "undoped_with_rigid_bands": {"fermi_level_below_the_valence_edge_eV": 0.287, "absorption_edge's_rise_eV": 0.383, "optical_mass_in_electron_masses": 0.506, "optical_mass_by_axis": {"across c": 0.506, "along c": 0.507}, "unscreened_plasma_energy_eV": 1.93, "states_at_the_fermi_level_per_eV_cm3": 7.6e+21}, "rigid_bands'_change_with_spin_orbit_coupling": {"fermi_level's_depth_eV": 0.094, "optical_mass_percent": 19}}, "band_at_the_fermi_surface": {"slope_over_the_undoped_band's": 0.94, "at_each_pair_of_k_points": [0.92, 0.95, 0.92, 0.95], "with_only_the_seven_nearest_put_down_to_the_array": 0.92, "with_the_array's_own_slowing": 0.84, "weight_kept_percent": 71, "on_the_dopant_percent": 6.7, "mostly_in_its_shell": "p", "on_the_replaced_atom_when_undoped_percent": 1.9}, "scattering_potential_for_holes_eV_ang3": 93.0, "notes": ["It's given no absorption edge with the dopant, since the conduction band wasn't followed at that transition's k-point."]}, "TASK, a meta-GGA made for band gaps": {"k_mesh": "6×6×6, shifted off Γ", "spin": "It was started with a moment, and lost it.", "outcome": "Each dopant gives 1 free hole to the host's valence band, or 1.4×10²¹ cm⁻³.", "undoped_gap_eV": 1.993, "gap_change_eV": 0.018, "conduction_edge": {"shift_eV": 0.207, "weight_kept_percent": 90, "on_the_dopant_percent": 2.5, "split_between": [{"shift_eV": 0.072, "weight_percent": 49}, {"shift_eV": 0.368, "weight_percent": 41}]}, "valence_edge": {"shift_eV": 0.188, "weight_kept_percent": 89, "on_the_dopant_percent": 5.3, "split_between": [{"shift_eV": -0.668, "weight_percent": 9}, {"shift_eV": 0.188, "weight_percent": 89}]}, "next_valleys": [{"band": "conduction", "at": "Γ", "from_the_edge_when_undoped_eV": 0.159, "change_eV": 0.029}, {"band": "conduction", "at": "0.94 of the way from Γ to M", "from_the_edge_when_undoped_eV": 0.352, "change_eV": -0.076}], "free_holes": {"with_the_dopant": {"fermi_level_below_the_valence_edge_eV": 0.248, "fermi_level_below_the_conduction_edge_eV": 2.26, "optical_mass_in_electron_masses": 0.535, "unscreened_plasma_energy_eV": 1.88}, "undoped_in_a_uniform_background": {"gap_change_eV": 0.029, "fermi_level_below_the_valence_edge_eV": 0.294, "optical_mass_in_electron_masses": 0.503, "unscreened_plasma_energy_eV": 1.94}, "undoped_with_rigid_bands": {"fermi_level_below_the_valence_edge_eV": 0.296, "optical_mass_in_electron_masses": 0.499, "optical_mass_by_axis": {"across c": 0.499, "along c": 0.499}, "unscreened_plasma_energy_eV": 1.94, "states_at_the_fermi_level_per_eV_cm3": 7.4e+21}}, "band_at_the_fermi_surface": {"slope_over_the_undoped_band's": 0.93, "at_each_pair_of_k_points": [0.92, 0.95, 0.92, 0.94], "with_only_the_seven_nearest_put_down_to_the_array": 0.92, "with_the_array's_own_slowing": 0.83, "weight_kept_percent": 70, "on_the_dopant_percent": 7.0, "mostly_in_its_shell": "p", "on_the_replaced_atom_when_undoped_percent": 1.8}, "scattering_potential_for_holes_eV_ang3": 100.0}, "LAK, a meta-GGA made for gaps and bonding": {"k_mesh": "6×6×6, shifted off Γ", "spin": "It was started with a moment, and lost it.", "outcome": "Each dopant gives 1 free hole to the host's valence band, or 1.4×10²¹ cm⁻³.", "undoped_gap_eV": 1.808, "gap_change_eV": -0.004, "conduction_edge": {"shift_eV": 0.191, "weight_kept_percent": 89, "on_the_dopant_percent": 2.4, "split_between": [{"shift_eV": 0.064, "weight_percent": 49}, {"shift_eV": 0.348, "weight_percent": 40}]}, "valence_edge": {"shift_eV": 0.195, "weight_kept_percent": 88, "on_the_dopant_percent": 5.8, "split_between": [{"shift_eV": -0.622, "weight_percent": 10}, {"shift_eV": 0.195, "weight_percent": 88}]}, "next_valleys": [{"band": "conduction", "at": "Γ", "from_the_edge_when_undoped_eV": 0.142, "change_eV": 0.031}, {"band": "conduction", "at": "0.94 of the way from Γ to M", "from_the_edge_when_undoped_eV": 0.247, "change_eV": -0.063}], "free_holes": {"with_the_dopant": {"fermi_level_below_the_valence_edge_eV": 0.238, "fermi_level_below_the_conduction_edge_eV": 2.042, "optical_mass_in_electron_masses": 0.56, "unscreened_plasma_energy_eV": 1.84}, "undoped_in_a_uniform_background": {"gap_change_eV": 0.018, "fermi_level_below_the_valence_edge_eV": 0.284, "absorption_edge's_rise_eV": 0.333, "optical_mass_in_electron_masses": 0.526, "unscreened_plasma_energy_eV": 1.89}, "undoped_with_rigid_bands": {"fermi_level_below_the_valence_edge_eV": 0.285, "absorption_edge's_rise_eV": 0.323, "optical_mass_in_electron_masses": 0.522, "optical_mass_by_axis": {"across c": 0.521, "along c": 0.524}, "unscreened_plasma_energy_eV": 1.9, "states_at_the_fermi_level_per_eV_cm3": 7.7e+21}}, "band_at_the_fermi_surface": {"slope_over_the_undoped_band's": 0.93, "at_each_pair_of_k_points": [0.91, 0.95, 0.91, 0.94], "with_only_the_seven_nearest_put_down_to_the_array": 0.91, "with_the_array's_own_slowing": 0.82, "weight_kept_percent": 68, "on_the_dopant_percent": 7.5, "mostly_in_its_shell": "p", "on_the_replaced_atom_when_undoped_percent": 2.0}, "scattering_potential_for_holes_eV_ang3": 100.0, "notes": ["The mass with the dopant is rough, and may change much with the cell, since the band keeps only 68% of its weight at the sampled k-points.", "It's given no absorption edge with the dopant, since the conduction band wasn't followed at that transition's k-point."]}, "agreement": "The methods agree on the number of free carriers. At the undoped lattice the gap widens in HSE06, r²SCAN and TASK, and changes by no more than 0.01 eV in LAK. Against the rigid bands', the optical mass changes by no more than 8% in HSE06, r²SCAN, TASK and LAK."}, "run_times": ["PBEsol relaxation of a doped cell in VASP, 6 runs (64 atoms): 150 to 264 s each on 8 vCPUs (AMD EPYC).", "r²SCAN relaxation of a doped cell in VASP, 2 runs (64 atoms): 1,375 to 3,682 s each on 32 vCPUs (AMD EPYC).", "r²SCAN relaxation of a doped cell in VASP, 2 runs (32 atoms): 535 to 617 s each on 16 vCPUs (AMD EPYC, Intel Xeon).", "r²SCAN bands of the doped cell in VASP, 2 runs (32 atoms): 719 to 722 s each on 32 vCPUs (AMD EPYC).", "r²SCAN stress of the doped cell in VASP (32 atoms): 1,946 s on 32 vCPUs (AMD EPYC).", "r²SCAN stress of the undoped cell in VASP (32 atoms): 920 s on 16 vCPUs (AMD EPYC).", "r²SCAN bands of the undoped cell in VASP (32 atoms): 423 s on 32 vCPUs (AMD EPYC).", "r²SCAN bands of the undoped cell with carriers in a uniform background in VASP (32 atoms): 539 s on 32 vCPUs (Intel Xeon).", "TASK bands of the doped cell in VASP (32 atoms): 957 s on 32 vCPUs (AMD EPYC).", "TASK bands of the undoped cell in VASP (32 atoms): 413 s on 32 vCPUs (Intel Xeon).", "TASK bands of the undoped cell with carriers in a uniform background in VASP (32 atoms): 484 s on 32 vCPUs (AMD EPYC).", "LAK bands of the doped cell in VASP (32 atoms): 735 s on 32 vCPUs (Intel Xeon).", "LAK bands of the undoped cell in VASP (32 atoms): 290 s on 32 vCPUs (AMD EPYC).", "LAK bands of the undoped cell with carriers in a uniform background in VASP (32 atoms): 633 s on 32 vCPUs (Intel Xeon).", "HSE06 bands of the doped cell in VASP (32 atoms): 1,376 s on 32 vCPUs (AMD EPYC).", "HSE06 bands of the undoped cell in VASP (32 atoms): 1,103 s on 32 vCPUs (AMD EPYC).", "HSE06 bands of the undoped cell with carriers in a uniform background in VASP (32 atoms): 1,282 s on 32 vCPUs (AMD EPYC)."]}